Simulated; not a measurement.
{"formula": "BaBiAlS4", "space_group": "P2_1/m", "property": "band gap under pressure", "method": {"name": "r²SCAN+rVV10, from cells of slightly less and more volume with the shape and atoms relaxed, at 0 K", "program": "dft", "known_error": "In our tests of r²SCAN on nine mostly stiff crystals without moments, the gap's dE/d ln V was on average 1.0 eV from the measured one and its dE/dP 7 meV per GPa, though a soft crystal's error per GPa can be many times that."}, "notes": ["The slopes leave out spin–orbit coupling, which can change them.", "The remaining notes are on the crystal's structure and ground state.", "Without spin–orbit coupling, the gap in r²SCAN+rVV10 of a compound of Pb, Bi or Po can be far wider than the real one, as it is in PbTe and Bi₂Te₃.", "With spin–orbit coupling a gap in r²SCAN+rVV10 is usually too narrow, so it needn't be nearer the real one than the gap without."], "caution": "Some of these results are doubtful; see the notes after them.", "values": {"gap_slope_with_pressure_meV_per_GPa": null, "gap_slope_with_log_volume_eV": null, "least_direct_gap_slope_with_log_volume_eV": 2.43, "hydrostatic_bulk_modulus_GPa": 30.4}, "structure": {"cell": {"a": 6.646, "b": 6.741, "c": 8.441, "beta": 108.15}, "sites": [["Ba", "2e", 0.2356, 0.25, 0.4417], ["Bi", "2e", 0.2744, 0.25, 0.9698], ["Al", "2e", 0.7321, 0.25, 0.8178], ["S", "2e", 0.9217, 0.25, 0.644], ["S", "2e", 0.9395, 0.25, 0.0824], ["S", "4f", 0.4943, 0.0055, 0.2277]], "relaxed_in": "r²SCAN+rVV10", "starting_structure": "a calculated one from the Alexandria database"}, "ground_state": {"method": "r²SCAN+rVV10", "program": "dft", "energy_above_hull_meV_per_atom": 58, "band_gap_eV": 2.27, "band_gap_with_spin_orbit_eV": 1.86, "magnetic_order": "none"}, "notes_on_the_results": {"notes": ["With 2% less and more volume (steps of 0.02 in ln V), and the shape and atoms relaxed, the pressure changes by +0.66 and −0.56 GPa, which is a bulk modulus of 30.4 GPa. Each 1% of volume changes a by 0.48%, b by 0.35% and c by 0.15%, and the angles too.", "The r²SCAN+rVV10 gap changes by −27 meV when squeezed and by +17 meV when stretched. Those make no single slope, as the top of the valence bands moves to another k-point when squeezed. The squeezed side alone gives a dE/d ln V of 1.33 eV and the stretched side 0.87, and neither counts as a result.", "The least direct gap changes by −47 meV when squeezed and by +50 meV when stretched, so its dE/d ln V is 2.43 eV and its dE/dP is −80.0 meV per GPa.", "In this method a strain lowers the structure's energy, so it is mechanically unstable, and these results are for it with its symmetry kept."]}, "run_times": {"this_property": ["r²SCAN+rVV10 relaxation in a fixed cell, 9 runs (14 atoms, 120 k-points): from 13 s (4 steps) to 26 s (6 steps) on 16 vCPUs (AMD EPYC), summing to 2.9 min.", "r²SCAN+rVV10 single point with band energies, 3 runs (14 atoms, 24 k-points, bands at 51 k-points): 7 to 8 s each on 16 vCPUs (AMD EPYC), summing to 23 s.", "Together these used 53 vCPU-minutes."]}}